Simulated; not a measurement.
{"formula": "NbSe2", "space_group": "P6_3/mmc", "property": "surface energy and work function", "of": {"face": "(0 0 0 1)", "terminations": ["Se, with Nb at 1.66 Å beneath it as cut", "Se, with Nb at 1.65 Å beneath it as cut"]}, "method": {"name": "r²SCAN+rVV10 on a slab", "program": "dft", "known_error": "In our r²SCAN tests on four faces of Fe and Ni, work functions were 0.25 to 1.0 eV too low, and Fe's mean surface energy matched measurement; other magnets' are untested."}, "notes": ["The slab was started in the crystal's magnetic order, and no other was tried at the face.", "The surface stress is rough: in our test on one face of a metal, it went from 0.8 to 1.9 N/m with the mesh and the thickness.", "Layers, chains or molecules can stay where the learned potential left them, with forces under the limit, so the outer atoms' moves are unsure.", "The moments are sizes, for each element's outermost atoms, however deep those lie. Each is within a sphere whose radius is about 0.4 of its atom's shortest bond, so a change in that bond at the face changes the value by that alone.", "The cut breaks no bond between nearest neighbours.", "The slab's two sides differ, so its energy and stress are their means, and any pair of numbers is in the order of the terminations.", "The slab is bare and stoichiometric. A learned potential (PET-OMat) chose its cut and starting positions, from which r²SCAN+rVV10 relaxed it, with its middle held. A reconstruction may have been missed, and no other thickness was tried.", "The remaining notes are on the crystal's structure and ground state.", "r²SCAN+rVV10 can give a metal moments that are too large, or that the real one lacks, and can choose the wrong order."], "caution": "The crystal's structure or ground state is in some doubt; see the notes after the results.", "structure": {"cell": {"a": 3.481, "c": 25.187}, "sites": [["Nb", "2a", 0, 0, 0], ["Nb", "2b", 0, 0, 0.25], ["Se", "4f", "1/3", "2/3", 0.0655], ["Se", "4f", "1/3", "2/3", 0.6842]], "relaxed_in": "r²SCAN+rVV10", "starting_structure": "a calculated one from the Materials Project", "slab": {"atoms": 48, "thickness_A": 25.2, "surface_cell": {"a": 3.48, "b": 12.06, "gamma": 90.0}}}, "values": {"mean_surface_energy_J_per_m2": 0.21, "cleavage_energy_meV_per_A2": 26.8, "work_function_eV": [5.66, 5.1], "mean_tensile_surface_stress_averaged_over_directions_N_per_m": 0.1, "outer_atoms_move_out_from_slab_middle_A": [{"Se": 0.03}, {"Se": 0.0}], "moment_within_spheres_of_topmost_atoms_μB": [{"Nb": {"least": 0.17, "greatest": 0.5}}, {"Nb": 0.02}], "their_moment_within_spheres_in_the_crystal_μB": [{"Nb": 0.32}, {"Nb": 0.03}]}, "ground_state": {"method": "r²SCAN+rVV10", "program": "dft", "energy_above_hull_meV_per_atom": 21, "magnetic_order": "antiferromagnetic"}, "notes_on_the_results": {"notes": ["The remaining notes are on the crystal's structure and ground state.", "The crystal lies 21 meV per atom above another structure of this formula, a measured one (COD 1539310) in space group P6_3/mmc too but with its atoms arranged differently.", "In its magnetic order, a distortion shifts atoms by up to 0.01 Å, which is averaged out in the structure that is given."]}, "run_times": {"this_property": ["The learned potential PET-OMat, first guess at the structure, which DFT may not use (48 atoms): 8 s on 4 vCPUs (Intel Xeon).", "The learned potential PET-OMat, screening and relaxations of candidate slabs (at most 96 atoms, 5 faces): 2.4 min on 16 vCPUs (Intel Xeon).", "r²SCAN+rVV10 relaxation in a fixed cell (48 atoms, 33 k-points, spin-polarised, cell with vacuum, 4 steps): 2.7 min on 16 vCPUs (AMD EPYC).", "r²SCAN+rVV10 single point, 2 runs (48 atoms, spin-polarised): 2.7 min (240 k-points) and 3.5 min (80 k-points, cell with vacuum) on 16 vCPUs (AMD EPYC).", "Together these used 3.0 vCPU-hours."]}}